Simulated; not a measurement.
{"formula": "Sr2Ni4ZnGe3", "space_group": "P-4m2", "property": "relaxed structure and formation energy", "method": {"name": "r²SCAN", "program": "dft", "known_error": "On alloys and other crystals with few anions or none in our tests, it missed measured formation enthalpies by 0.05 eV per atom and volumes by 1.5% on average. Its competing phases and elements may have used any of our builds. Put on one zero, their energies agreed within 0.13 meV per atom in nine of ten, but about one magnetic run in fifty ended in another state."}, "notes": ["A learned potential took the relaxation's first steps, and DFT finished it. No distortion of lower symmetry was looked for, except any that an order of spins or orbitals brings, so the crystal may be unstable against one.", "The hull is built from a list of measured and predicted phases of these elements, in the same method. Most of those were relaxed by a learned potential and then loosely by DFT, which in a few left the potential's cell as it was.", "In our tests the cohesive energies of 22 transition metals missed by 0.4 eV per atom on average, and a compound carries its elements' errors in proportion.", "The states at the Fermi level are averaged over about 0.1 eV.", "A label such as Ni1 counts that element's sites, in the structure's order.", "Our list of phases has no other structure of this formula, so none was compared."], "values": {"formation_energy_eV_per_atom": -0.426, "energy_above_hull_meV_per_atom": 52, "cohesive_energy_eV_per_atom": 3.96, "band_gap_eV": 0.0, "states_at_fermi_level_per_eV_per_atom": 0.65, "unenhanced_sommerfeld_coefficient_mJ_per_K2_per_mol_of_atoms": 1.53, "density_g_per_cm3": 6.69, "volume_Å3_per_atom": 17.22, "magnetic_order": "none", "dimensions_of_bonding": 3, "is_polar": false, "nearest_neighbours_Å": {"Ni–Ge": 2.4, "Ni–Zn": 2.44, "Sr–Ni": 3.2}, "neighbours": {"Sr": "8 Ni (4 at 3.20 and 4 at 3.22 Å), 2 Zn at 3.22 Å and 6 Ge (2 at 3.22 and 4 at 3.23 Å) [1 more Ge at 3.56 Å]", "Ni1 and Ni2": "4 Ge at 2.40 Å, 4 Ni at 2.98 Å and 4 Sr at 3.20 Å", "Ni3": "2 Zn at 2.44 Å, 3 Ge (2 at 2.44 and 1 at 2.47 Å) and 4 Sr at 3.22 Å", "Zn": "4 Ni at 2.44 Å, 4 Ge at 2.98 Å and 4 Sr at 3.22 Å", "Ge1": "4 Ni at 2.44 Å, 4 Zn at 2.98 Å and 4 Sr at 3.22 Å", "Ge2": "5 Ni (4 at 2.40 and 1 at 2.47 Å) and 4 Sr at 3.23 Å [1 more Sr at 3.56 Å]"}, "shortest_distances_of_other_pairs_Å": {"Ge–Ge": 3.77}, "lowest_mixture_of_other_formulas": [{"formula": "SrNi5Ge3", "space_group": "Cmcm", "share_of_atoms": 0.45, "formation_energy_eV_per_atom": -0.428, "structure_is_from": "Alexandria"}, {"formula": "SrNiGe", "space_group": "Pnma", "share_of_atoms": 0.3, "formation_energy_eV_per_atom": -0.551, "structure_is_from": "the Materials Project"}, {"formula": "SrZnGe", "space_group": "P6_3/mmc", "share_of_atoms": 0.15, "formation_energy_eV_per_atom": -0.63, "structure_is_by_analogy": true}, {"formula": "NiZn", "space_group": "P4/mmm", "share_of_atoms": 0.1, "formation_energy_eV_per_atom": -0.254, "structure_is_from": "the Materials Project"}], "energy_above_that_mixture_meV_per_atom": 52}, "structure": {"cell": {"a": 4.219, "c": 9.672}, "sites": [["Sr", "2g", 0, 0.5, 0.2484], ["Ni", "1a", 0, 0, 0], ["Ni", "1b", 0.5, 0.5, 0], ["Ni", "2g", 0, 0.5, 0.6258], ["Zn", "1c", 0.5, 0.5, 0.5], ["Ge", "1d", 0, 0, 0.5], ["Ge", "2g", 0, 0.5, 0.8808]], "relaxed_in": "r²SCAN", "before_relaxation": {"source": "a calculated one from the Alexandria database", "space_group": "P-4m2", "cell": {"a": 4.27, "c": 9.712}, "sites": [["Sr", "2g", 0, 0.5, 0.2477], ["Ni", "1a", 0, 0, 0], ["Ni", "1b", 0.5, 0.5, 0], ["Ni", "2g", 0, 0.5, 0.6273], ["Zn", "1c", 0.5, 0.5, 0.5], ["Ge", "1d", 0, 0, 0.5], ["Ge", "2g", 0, 0.5, 0.8811]]}}, "notes_on_the_results": {"notes": ["The formation energy is relative to fcc Sr (ferromagnetic in r²SCAN, unlike the real metal; the moments lower that metal by about 8 meV per Sr atom), ferromagnetic fcc Ni, hcp Zn and diamond Ge.", "No lower state came from starting with parallel or opposed spins."]}, "run_times": {"relaxation_and_ground_state": ["The learned potential PET-OMat, first guess at the structure, which DFT may not use (10 atoms): 9 s on 4 vCPUs (AMD EPYC).", "r²SCAN single point, 12 runs: from 11 s (10 atoms, 256 k-points, light settings) to 31 s (20 atoms, 98 k-points, spin-polarised, light settings) on 4 vCPUs (AMD EPYC), summing to 4.4 min.", "r²SCAN single point (20 atoms, 128 k-points, spin-polarised, light settings): 31 s on 16 vCPUs (AMD EPYC).", "r²SCAN relaxation (10 atoms, 216 k-points, 5 steps): 28 s on 4 vCPUs (AMD EPYC).", "r²SCAN single point with band energies (10 atoms, 256 k-points, bands at 144 k-points): 17 s on 16 vCPUs (AMD EPYC).", "Together these used 33 vCPU-minutes."]}}